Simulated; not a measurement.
{"formula": "AgCuF5", "space_group": "P-1", "property": "magnetic ground state among collinear orders", "method": {"name": "r²SCAN", "program": "dft", "known_error": "On insulators without a U in our tests, it told rightly whether a magnet has a net moment or is an antiferromagnet in 124 of 135, missed measured ordered moments by 0.4 μB on average, and gave an order to 9 of 22 that really have none. Its competing phases and elements may have used any of our builds. Put on one zero, their energies agreed within 0.13 meV per atom in nine of ten, but about one magnetic run in fifty ended in another state."}, "notes": ["The moments are spins alone, and a site's is that within a sphere whose radius is about 0.4 of its atom's shortest bond."], "caution": "Some of these results are doubtful; see the notes after them.", "values": {"magnetic_order": "antiferromagnetic", "kind_of_order_is_decided_in_this_method": true, "net_moment_μB_per_formula_unit": 0.0, "site_moments_μB": {"Ag": [0.44, -0.44], "Cu": [1.05, -1.05]}, "list_of_orders": [{"order": "the ground state's order (spins opposed in all of the Ag–Cu pairs at 3.55 Å, all of the Ag–Ag pairs at 3.81 Å, all of the Cu–Cu pairs at 3.81 Å, all of the Ag–Cu pairs at 3.83 Å and none of the Ag–Ag pairs at 5.15 Å)", "energy_meV_per_magnetic_atom": -103}, {"order": "spins opposed in half of the Ag–Cu pairs at 3.55 Å, all of the Ag–Ag pairs at 3.81 Å, all of the Cu–Cu pairs at 3.81 Å, all of the Ag–Cu pairs at 3.83 Å and half of the Ag–Ag pairs at 5.15 Å", "energy_meV_per_magnetic_atom": -74}, {"order": "spins opposed in none of the Ag–Cu pairs at 3.55 Å, all of the Ag–Ag pairs at 3.81 Å, all of the Cu–Cu pairs at 3.81 Å, all of the Ag–Cu pairs at 3.83 Å and all of the Ag–Ag pairs at 5.15 Å", "energy_meV_per_magnetic_atom": -43}, {"order": "parallel spins on Cu with Ag opposed (0.3 μB on Ag)", "energy_meV_per_magnetic_atom": 0}]}, "structure": {"cell": {"a": 3.766, "b": 5.315, "c": 5.154, "alpha": 93.9, "beta": 108.16, "gamma": 106.84}, "sites": [["Ag", "1a", 0, 0, 0], ["Cu", "1g", 0, 0.5, 0.5], ["F", "1h", 0.5, 0.5, 0.5], ["F", "2i", 0.0571, 0.3182, 0.8036], ["F", "2i", 0.2409, 0.8298, 0.7485]], "relaxed_in": "r²SCAN", "starting_structure": "a calculated one, made by putting other elements into a structure from the Materials Project or the Crystallography Open Database and relaxing it with the learned potential PET-OMat"}, "ground_state": {"method": "r²SCAN", "program": "dft", "energy_above_hull_meV_per_atom": 0}, "notes_on_the_results": {"notes": ["By their coarse meshes of k-points, the list's energies can be several meV off.", "Spins are opposed in all of the Cu–Cu pairs at 3.77 Å and in none at 5.15 Å. The spins form alternating (100) layers, 3.4 Å apart. The pairs that F bridges at over 140° are Cu–F–Cu at 3.77 Å (180°), all opposed; and Ag–F–Cu at 3.83 Å (157°), all opposed.", "This is the lowest state found from 15 collinear starts. The list's distances and energies, per Cu, are from rougher runs with fewer k-points, on the structure relaxed from parallel spins. With the two compared states relaxed and with the full k-points, this state lies 116 meV per Cu below the state whose large Cu spins are parallel. The list leaves out further states, from +15.4 up. In the list, the state at 0 is a metal.", "Without a U, the gap in r²SCAN of a compound with moments on an open d shell can be several times too narrow."]}}